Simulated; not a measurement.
{"formula": "AsSe2", "space_group": "C2", "property": "Seebeck coefficient against doping and temperature", "of": {"carriers": "holes"}, "method": {"name": "Boltzmann equation at a constant relaxation time, on HSE06's bands with spin–orbit coupling, as our own script fitted them to its levels and r²SCAN's", "program": "The DFT code and BoltzTraP2 26.3.1", "known_error": "In our only tests with gaps over 1 eV in r²SCAN, on three oxides and TiCoSb, whose gaps reach 2.2 eV, it fell short of all 14 measured coefficients, typically by a third. Our checks add no k-points between the lines that a note describes, so a value can occasionally be off by several times what they show, above all where many bands cross near an edge, as in a supercell."}, "notes": ["Each mass is that of one parabolic band with as many holes and the same conductivity or Seebeck coefficient.", "While one sign of carrier conducts, the coefficient depends on how the relaxation time changes with energy, and not on its length. The second set of values has scattering in proportion to the density of states, which in doped crystals missed measurements by more, nearly always falling short, and sometimes had the wrong sign.", "The highest power factor is sought among the dopings of 10¹⁷ to 10²¹ per cm³ that give the coefficient the carriers' own sign, and leave the Fermi level within 0.5 eV of the gap.", "Doping only moves the Fermi level in the static crystal's bands, which is crude at 10²¹ per cm³. Phonon drag and polarons are left out, and whether the crystal can be so doped or so heated isn't calculated.", "The remaining notes are on the crystal's structure and ground state.", "The gap in r²SCAN+rVV10 is typically 20 to 30% too narrow, by our tests."], "caution": "Some of these results are doubtful; see the notes after them.", "values": {"net_doping_per_cm3": [1e+18, 1e+19, 1e+20, 1e+21], "seebeck_coefficient_microvolt_per_K": {"300 K": [524, 327, 144, 42], "600 K": [611, 413, 222, 78], "900 K": [666, 468, 274, 107]}, "seebeck_coefficient_with_scattering_by_density_of_states_microvolt_per_K": {"300 K": [478, 284, 114, 7], "600 K": [561, 364, 172, 21], "900 K": [607, 409, 214, 42]}, "seebeck_coefficient_by_axis_microvolt_per_K": {"best conducting": {"300 K": [523, 327, 142, 47], "600 K": [606, 408, 216, 87], "900 K": [656, 458, 263, 118]}, "second": {"300 K": [527, 330, 146, 36], "600 K": [617, 419, 228, 67], "900 K": [675, 477, 283, 94]}, "third": {"300 K": [483, 286, 112, 52], "600 K": [606, 409, 230, 101], "900 K": [687, 490, 301, 139]}}, "conductivity_over_relaxation_time_1e18_per_ohm_m_s": {"300 K": [0.056, 0.56, 5.4, 41], "600 K": [0.051, 0.5, 4.9, 38], "900 K": [0.045, 0.44, 4.3, 34]}, "conductivity_over_relaxation_time_by_axis_1e18_per_ohm_m_s": {"best conducting": {"300 K": [0.089, 0.88, 8.5, 61], "600 K": [0.079, 0.78, 7.6, 59], "900 K": [0.067, 0.67, 6.5, 54]}, "second": {"300 K": [0.076, 0.75, 7.3, 59], "600 K": [0.07, 0.7, 6.9, 54], "900 K": [0.064, 0.64, 6.3, 47]}, "third": {"300 K": [0.0036, 0.034, 0.25, 2.6], "600 K": [0.0026, 0.026, 0.24, 2.4], "900 K": [0.0024, 0.024, 0.23, 2.2]}}, "undoped_seebeck_coefficient_microvolt_per_K": {"900 K": 242}, "undoped_seebeck_coefficient_with_scattering_by_density_of_states_microvolt_per_K": {"900 K": 455}, "undoped_seebeck_coefficient_by_axis_microvolt_per_K": {"best conducting": {"900 K": 289}, "second": {"900 K": 613}, "third": {"900 K": -970}}, "undoped_conductivity_over_relaxation_time_1e18_per_ohm_m_s": {"900 K": 0.00029}, "undoped_conductivity_over_relaxation_time_by_axis_1e18_per_ohm_m_s": {"best conducting": {"900 K": 0.00041}, "second": {"900 K": 0.00035}, "third": {"900 K": 0.00012}}, "undoped_carriers_of_each_sign_per_cm3": {"900 K": 4000000000000000.0}, "fermi_level_below_the_valence_band_top_eV": {"300 K": [-0.09, -0.03, 0.05, 0.25], "600 K": [-0.24, -0.12, 0.01, 0.24], "900 K": [-0.42, -0.24, -0.05, 0.21]}, "conductivity_mass_in_electron_masses": {"300 K": [0.5, 0.51, 0.53, 0.69], "600 K": [0.56, 0.56, 0.58, 0.73], "900 K": [0.63, 0.63, 0.65, 0.82]}, "seebeck_mass_in_electron_masses": {"300 K": [1.3, 1.3, 1.2, 1.4], "600 K": [1.2, 1.2, 1.2, 1.4], "900 K": [1.3, 1.3, 1.3, 1.3]}, "highest_power_factor_over_relaxation_time_1e10_W_per_m_K2_s": {"300 K": 11, "600 K": 28, "900 K": 45}, "doping_at_that_power_factor_per_cm3": {"300 K": 9e+19, "600 K": 3e+20, "900 K": 5e+20}, "seebeck_coefficient_at_that_power_factor_microvolt_per_K": {"300 K": 152, "600 K": 143, "900 K": 157}, "gap_of_these_bands_eV": 1.72}, "structure": {"cell": {"a": 15.449, "b": 4.167, "c": 11.925, "beta": 124.1}, "sites": [["As", "4c", 0.1322, 0, 0.4403], ["As", "4c", 0.1841, 0.9133, 0.059], ["Se", "4c", 0.0333, 0.2789, 0.932], ["Se", "4c", 0.0916, 0.3678, 0.5662], ["Se", "4c", 0.168, 0.7924, 0.8515], ["Se", "4c", 0.2039, 0.3793, 0.3512]], "relaxed_in": "r²SCAN+rVV10", "starting_structure": "a calculated one from the Alexandria database"}, "ground_state": {"method": "r²SCAN+rVV10", "program": "dft", "energy_above_hull_meV_per_atom": 15, "magnetic_order": "none"}, "notes_on_the_results": {"notes": ["The bands are r²SCAN's, corrected by a fit to HSE06's own levels at 41 k-points. Near the edges the fit misses a point that is left out of it by about 7 meV, on average.", "The bands have a gap of 1.72 eV, against a gap of 1.28 eV in r²SCAN with spin–orbit coupling.", "Within 0.3 eV of their top, the valence bands have maxima at a point near k = (1.01, 0.24, −0.05) (2 valleys), at a point near k = (1, 0.23, −0.5) (2 valleys, in one spin–orbit branch, 0.12 eV lower) and at a point near k = (0.99, 0.24, −0.49) (2 valleys, in one spin–orbit branch, 0.14 eV lower). Here k is in the reciprocal axes of the conventional cell. Valleys with a barrier of under 15 meV between them count as one. Where the coupling parts the spins, a valley that is named for a point may lie beside it. Where two bands cross, the interpolation can make the crossing look like a valley.", "The sums count the calculated bands' states within 1.2 eV of the band edges, with BoltzTraP2's limit on the Fermi function's argument (fd._FD_XMAX) set to 60. For the second set, our script finds the mean squared velocity at each energy in bins of 0.005 meV, on up to eight randomly shifted k-meshes.", "BoltzTraP2 interpolated the bands from 976 k-points that symmetry leaves distinct, and misses further points near the edges by about 1 meV. The crystal's lattice planes lie up to 9.9 Å apart, so each k-point near a band edge was put on a line of 12 across the zone, at right angles to those planes. As a check, the sums were repeated with lines of half as many, and with a Fourier series that is smoother from one line to the next, each time with other random shifts. That changes the given tables of Seebeck coefficients and conductivities by 2% or less, with a coefficient's size taken as at least 86 μV/K and at most 500.", "The undoped values hang on the gap, and the coefficient above all on the assumption that electrons and holes have the same relaxation time. At 900 K they hold only for a perfect crystal, since a real one's defects can outnumber so few carriers. At 300 and 600 K so few carriers cross the gap that they aren't given.", "The values without an axis are for grains of all orientations side by side. In so low a symmetry the axes are the conductivity's principal ones, which are found anew at each doping and temperature. It can conduct under 5% as well along the third as it does at best, so the coefficient there is of little use."]}, "run_times": {"this_property": ["r²SCAN single point, 2 runs (12 atoms): 17 s (36 k-points) and 41 s (120 k-points) on 4 vCPUs (AMD EPYC).", "r²SCAN single point with band energies (12 atoms, 36 k-points, bands at 84 k-points): 17 s on 16 vCPUs (AMD EPYC).", "r²SCAN single point with band energies, 3 runs (12 atoms, 36 k-points): from 14 s (bands at 15 k-points) to 24 s (bands at 36 k-points) on 4 vCPUs (AMD EPYC), summing to 53 s.", "r²SCAN+SOC single point with band energies, 19 runs (12 atoms, 36 k-points): from 19 s (bands at 8 k-points) to 1.8 min (bands at 61 k-points) on 16 vCPUs, summing to 22 min.", "Gaussian-process model of a hybrid's correction to the bands, 3 runs: 4 to 6 s each on 4 vCPUs (AMD EPYC), summing to 15 s.", "HSE06+SOC single point with band energies, 5 runs (12 atoms, 24 k-points, bands at 6 k-points, light settings): 2.7 to 4.1 min each on 32 vCPUs, summing to 18 min.", "BoltzTraP2, band interpolation and Boltzmann transport, 3 runs (12 atoms, 22 bands): from 36 s to 58 s (both of those: 976 irreducible k-points) on 4 vCPUs (Intel Xeon), summing to 2.4 min.", "BoltzTraP2, band interpolation and search for valleys (12 atoms, 22 bands, 466 irreducible k-points): 12 s on 4 vCPUs (Intel Xeon).", "Together these used 16 vCPU-hours."]}}